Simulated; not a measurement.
{"formula": "Y3ScO6", "space_group": "R-3", "property": "vacancy", "of": {"defect": "Y vacancy", "charge": 0}, "method": {"name": "r²SCAN supercell, relaxed in a fixed cell", "program": "dft", "known_error": "In 25 pure metals the vacancy's energy was 0.3 eV from the measured one on average and up to 1.1 eV off, and five vacancies other than O's in compounds with a gap were 0.2 to 1.1 eV too low; no alloy or metallic compound was checked, and of magnetic compounds only two oxides, whose O vacancies were 0.3 and 0.9 eV too high."}, "notes": ["It is in a supercell of 80 atoms that repeats every 11.0 Å.", "In the compound the chemical potential of Y is at most its element's, and wherever it is lower, the vacancy costs less by as much.", "Only the neutral defect was calculated, though in a crystal with a gap a charged one may cost less.", "The remaining notes are on the crystal's structure and ground state.", "The gap in r²SCAN is typically 20 to 30% too narrow, by our tests."], "caution": "Some of these results are doubtful; see the notes after them.", "structure": {"cell": {"a": 9.444, "c": 10.956}, "sites": [["Y", "18f", 0.0412, 0.267, 0.2058], ["Sc", "3a", 0, 0, 0], ["Sc", "3b", 0, 0, 0.5], ["O", "18f", 0.0278, 0.1856, 0.8797], ["O", "18f", 0.0274, 0.2092, 0.4033]], "relaxed_in": "r²SCAN", "starting_structure": "a calculated one from the Materials Cloud three-dimensional crystals database, as copied in the data set Massive Atomic Diversity"}, "values": {"formation_energy_with_its_atom_put_in_its_element_eV": 13.91, "the_same_with_no_atom_moved_eV": 15.59, "element_as": "hcp Y (space group P6_3/mmc, ferromagnetic in r²SCAN, unlike the real metal; the moments lower that metal by about 40 meV per Y atom)", "change_of_net_moment_muB": 1.0}, "ground_state": {"method": "r²SCAN", "program": "dft", "energy_above_hull_meV_per_atom": 0, "magnetic_order": "none"}, "notes_on_the_results": {"notes": ["Relaxing moves the nearest atoms: 6 O by between 0.57 Å inwards and 0.34 Å outwards. That counts only the distance from the site, and the whole move is up to 1.59 Å. The distances that shorten by 0.4 Å or more, to under 3.6 Å, are 1 O–O from 3.25 to 1.34 Å, 1 O–Y from 4.50 to 3.20 Å, 1 O–Sc from 4.19 to 2.98 Å, 1 O–Y from 4.87 to 3.56 Å, 1 O–O from 3.46 to 2.79 Å, 1 O–O from 3.81 to 3.11 Å and 1 more, which may include new bonds.", "The crystal's gap in r²SCAN is 5.20 eV, and the vacancy leaves 1.0 electrons in it, about 0.3 eV above the valence band, and 1.0 empty states in it, about 1.3 eV above the valence band, and 2.0 empty states in it, about 4.5 eV above the valence band. Further filled levels lie up to about 0.3 eV above the valence band.", "Many real oxides, nitrides and halides trap a hole on one or two anions beside a cation's vacancy, and a functional without exact exchange tends to spread it. So such a vacancy's empty levels may lie much deeper in the gap, and nothing here shows that it is a shallow acceptor.", "A learned potential (PET-OMat) gave DFT its first guess. It also pushed the atoms around this vacancy to look for other minima, and the lowest that it reached in that way led DFT to the form that counts. Such a search can miss a still lower one. Four further starting structures for DFT had a new bond between two of the vacancy's anions. Those gave no clearly lower form. Also relaxed: the same site from a starting structure with bonded anions, 0.62 eV higher (its largest move is O's 1.48 Å, its shortest new contact is O–O at 1.34 Å and its highest filled level lies about 0.3 eV above the valence band); the same site from its first guess, 0.71 eV higher (its largest move is O's 0.38 Å); the same site from a starting structure with bonded anions, 0.84 eV higher (its largest move is O's 0.88 Å, its shortest new contact is O–O at 1.33 Å and its highest filled level lies about 0.4 eV above the valence band); the same site from a starting structure with bonded anions, 0.88 eV higher; the same site from a starting structure with bonded anions, 0.94 eV higher."]}, "run_times": {"this_property": ["The learned potential PET-OMat, relaxations of a supercell with a vacancy (79 atoms, 1 defect position): 69 s on 16 vCPUs (AMD EPYC).", "r²SCAN relaxation in a fixed cell, 15 runs (4 k-points): from 24 s (80 atoms, 5 steps) to 4.0 min (79 atoms, spin-polarised, 21 steps) on 16 vCPUs (AMD EPYC), summing to 20 min.", "r²SCAN single point, 18 runs (79 atoms, spin-polarised): from 29 s (4 k-points) to 3.1 min (3×3×3 k-mesh) on 16 vCPUs (AMD EPYC), summing to 13 min.", "r²SCAN single point, 2 runs (20 atoms): 6 s (16 k-points) and 9 s (108 k-points) on 4 vCPUs (Intel Xeon 6975P-C).", "Together these used 9.1 vCPU-hours.", "Its runs, timed or not, include those on the perfect crystal, but not any shared ones behind its element's energy."]}}